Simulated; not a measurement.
{"material": "amorphous Lu₀.₉Ca₀.₁O₁.₄₅ on 4H-SiC", "family": "amorphous insulators on GaN and silicon carbide", "design": {"channel": "4H-SiC", "host": "Lu", "guest": "Ca", "share": 0.1, "nitrogen": 0}, "what": "one periodic stack of amorphous Lu₀.₉Ca₀.₁O₁.₄₅ and 4H-SiC(0001), with two interfaces", "formula": "Ca4Lu34C120H24O67Si120", "method": "Quenched from the melt with the learned potential PET-MAD, and partly relaxed in r²SCAN with the channel's inner planes held. The barriers use this stack's line-up, HSE06 edges for the channel, and dielectric-dependent PBE0 edges for the vibrating glass. The channel is two mirrored halves, whose backs are capped with hydrogen and face each other across a gap.", "check_against_measurements": {"summary": "Barriers for holes were compared with 18 photoemission values from three groups, mostly of simple oxides on GaN. A change of insulator within one group's values was 0.63 eV off, against 1.03 eV for predicting no change, but among the metal oxides alone it was hardly better than predicting no change. Barriers for electrons failed the same check (1.6 eV off, no better than no change), and oxynitrides, the interface's own dipole and the other properties are unchecked.", "properties": {"barrier for holes": {"bar": "missed, with an error in a change of 0.63 eV, where 0.5 was allowed and predicting no change gives 1.03", "least_change_taken_as_resolved": "0.65 eV"}}, "failed": {"barrier for electrons": "an error in a change of 1.63 eV, against a bar of 0.50 and 1.60 for predicting no change"}}, "known_limit": "Against 12 measured cases on GaN and SiC, ten of this method's conduction edges were within about 0.8 eV, as often high as low. MgO's was about 3 eV too low, and that of an oxide of Al and Ti 1.5 eV too high. So a change in the barrier for electrons between insulators was no better than predicting none.", "caveats": ["By our own rule, a cell is partly crystallised if its cations' strongest Bragg peak is over half a perfect crystal's. Glassy ones have 0.15 to 0.4 of it, and some lie between.", "The hybrid's gaps of these glasses can miss those of real films by about 2 eV either way. Silica's is 9.9 eV against a measured 8.9 (Afanas'ev and Stesmans, 2000), and MgO's barriers on GaN are 2.3 eV for holes and 0.1 for electrons, against a measured 1.2 and 2.8 (Supardan and colleagues, 2019)."], "quench_ps": 13.8, "partly_crystallised": false, "strongest_bragg_peak_of_the_cations": 0.493, "barriers_ev": {"electrons": -0.429, "holes": 2.828}, "r2scan_gap_at_one_k_point_ev": 1.409, "largest_force_left_ev_angstrom": 0.073, "structure_from_learned_potential": {"lattice_angstrom": [[9.228, 5.328, 0.0], [-9.228, 5.328, 0.0], [0.0, 0.0, 44.591]], "sites_fractional": [["Si", 0.9976, 0.5053, 0.6145], ["Si", 0.1679, 0.839, 0.6145], ["Si", 0.0045, 0.0047, 0.6148], ["Si", 0.1669, 0.341, 0.6147], ["Si", 0.3272, 0.6695, 0.6145], ["Si", 0.3354, 0.1697, 0.6144], ["Si", 0.4979, 0.5029, 0.6144], ["Si", 0.6664, 0.836, 0.6132], ["Si", 0.4982, 0.0008, 0.6153], ["Si", 0.6697, 0.3322, 0.6139], ["Si", 0.829, 0.6666, 0.615], ["Si", 0.8352, 0.1693, 0.615], ["C", 0.164, 0.6705, 0.6], ["C", 0.335, 0.004, 0.6001], ["C", 0.1691, 0.1726, 0.6009], ["C", 0.3324, 0.5039, 0.6003], ["C", 0.4982, 0.835, 0.6007], ["C", 0.5018, 0.3366, 0.6012], ["C", 0.6642, 0.6684, 0.6001], ["C", 0.8358, 0.0027, 0.6009], ["C", 0.6669, 0.1645, 0.6003], ["C", 0.8316, 0.5017, 0.5998], ["C", 0.9987, 0.8356, 0.601], ["C", 0.9993, 0.337, 0.6008], ["Si", 0.166, 0.6673, 0.558], ["Si", 0.3338, 0.0007, 0.5581], ["Si", 0.1671, 0.1677, 0.5583], ["Si", 0.3331, 0.5006, 0.5581], ["Si", 0.4994, 0.8336, 0.5582], ["Si", 0.5003, 0.3339, 0.5583], ["Si", 0.6661, 0.6667, 0.558], ["Si", 0.8339, 0.0005, 0.5582], ["Si", 0.6666, 0.1659, 0.5581], ["Si", 0.8331, 0.5004, 0.558], ["Si", 0.9996, 0.8336, 0.5585], ["Si", 0.9997, 0.3339, 0.5583], ["C", 0.1667, 0.5, 0.5441], ["C", 0.3333, 0.8333, 0.5441], ["C", 0.1667, 1.0, 0.5441], ["C", 0.3333, 0.3333, 0.5441], ["C", 0.5, 0.6667, 0.5441], ["C", 0.5, 0.1667, 0.5441], ["C", 0.6667, 0.5, 0.5441], ["C", 0.8333, 0.8333, 0.5441], ["C", 0.6667, 1.0, 0.5441], ["C", 0.8333, 0.3333, 0.5441], ["C", 0.0, 0.6667, 0.5441], ["C", 0.0, 0.1667, 0.5441], ["Si", 0.1667, 0.5, 0.5016], ["Si", 0.3333, 0.8333, 0.5016], ["Si", 0.1667, 1.0, 0.5016], ["Si", 0.3333, 0.3333, 0.5016], ["Si", 0.5, 0.6667, 0.5016], ["Si", 0.5, 0.1667, 0.5016], ["Si", 0.6667, 0.5, 0.5016], ["Si", 0.8333, 0.8333, 0.5016], ["Si", 0.6667, 1.0, 0.5016], ["Si", 0.8333, 0.3333, 0.5016], ["Si", 0.0, 0.6667, 0.5016], ["Si", 0.0, 0.1667, 0.5016], ["C", 0.1667, 0.6667, 0.4875], ["C", 0.3333, 0.0, 0.4875], ["C", 0.1667, 0.1667, 0.4875], ["C", 0.3333, 0.5, 0.4875], ["C", 0.5, 0.8333, 0.4875], ["C", 0.5, 0.3333, 0.4875], ["C", 0.6667, 0.6667, 0.4875], ["C", 0.8333, 0.0, 0.4875], ["C", 0.6667, 0.1667, 0.4875], ["C", 0.8333, 0.5, 0.4875], ["C", 0.0, 0.8333, 0.4875], ["C", 0.0, 0.3333, 0.4875], ["Si", 0.1667, 0.6667, 0.4452], ["Si", 0.3333, 0.0, 0.4452], ["Si", 0.1667, 0.1667, 0.4452], ["Si", 0.3333, 0.5, 0.4452], ["Si", 0.5, 0.8333, 0.4452], ["Si", 0.5, 0.3333, 0.4452], ["Si", 0.6667, 0.6667, 0.4452], ["Si", 0.8333, 0.0, 0.4452], ["Si", 0.6667, 0.1667, 0.4452], ["Si", 0.8333, 0.5, 0.4452], ["Si", 0.0, 0.8333, 0.4452], ["Si", 0.0, 0.3333, 0.4452], ["C", 1.0, 0.5, 0.4312], ["C", 0.1667, 0.8333, 0.4312], ["C", 0.0, 0.0, 0.4312], ["C", 0.1667, 0.3333, 0.4312], ["C", 0.3333, 0.6667, 0.4312], ["C", 0.3333, 0.1667, 0.4312], ["C", 0.5, 0.5, 0.4312], ["C", 0.6667, 0.8333, 0.4312], ["C", 0.5, 1.0, 0.4312], ["C", 0.6667, 0.3333, 0.4312], ["C", 0.8333, 0.6667, 0.4312], ["C", 0.8333, 0.1667, 0.4312], ["Si", 1.0, 0.5, 0.3887], ["Si", 0.1667, 0.8333, 0.3887], ["Si", 0.0, 0.0, 0.3887], ["Si", 0.1667, 0.3333, 0.3887], ["Si", 0.3333, 0.6667, 0.3887], ["Si", 0.3333, 0.1667, 0.3887], ["Si", 0.5, 0.5, 0.3887], ["Si", 0.6667, 0.8333, 0.3887], ["Si", 0.5, 1.0, 0.3887], ["Si", 0.6667, 0.3333, 0.3887], ["Si", 0.8333, 0.6667, 0.3887], ["Si", 0.8333, 0.1667, 0.3887], ["C", 0.1667, 0.6667, 0.3746], ["C", 0.3333, 0.0, 0.3746], ["C", 0.1667, 0.1667, 0.3746], ["C", 0.3333, 0.5, 0.3746], ["C", 0.5, 0.8333, 0.3746], ["C", 0.5, 0.3333, 0.3746], ["C", 0.6667, 0.6667, 0.3746], ["C", 0.8333, 0.0, 0.3746], ["C", 0.6667, 0.1667, 0.3746], ["C", 0.8333, 0.5, 0.3746], ["C", 0.0, 0.8333, 0.3746], ["C", 0.0, 0.3333, 0.3746], ["H", 0.1667, 0.6667, 0.3506], ["H", 0.3333, 0.0, 0.3506], ["H", 0.1667, 0.1667, 0.3506], ["H", 0.3333, 0.5, 0.3506], ["H", 0.5, 0.8333, 0.3506], ["H", 0.5, 0.3333, 0.3506], ["H", 0.6667, 0.6667, 0.3506], ["H", 0.8333, 0.0, 0.3506], ["H", 0.6667, 0.1667, 0.3506], ["H", 0.8333, 0.5, 0.3506], ["H", 0.0, 0.8333, 0.3506], ["H", 0.0, 0.3333, 0.3506], ["Si", 0.0004, 0.5028, 0.9968], ["Si", 0.1567, 0.8273, 1.0], ["Si", 0.9965, 0.9989, 0.9994], ["Si", 0.1631, 0.3338, 0.0013], ["Si", 0.3358, 0.6706, 0.9994], ["Si", 0.33, 0.1669, 0.0003], ["Si", 0.497, 0.4985, 0.0], ["Si", 0.6667, 0.8421, 0.0023], ["Si", 0.4961, 0.0022, 0.9993], ["Si", 0.6632, 0.334, 0.9965], ["Si", 0.8285, 0.6697, 0.0003], ["Si", 0.8335, 0.1696, 0.9988], ["C", 0.1655, 0.6655, 0.0135], ["C", 0.3276, 0.998, 0.0133], ["C", 0.164, 0.1667, 0.0143], ["C", 0.3321, 0.5013, 0.014], ["C", 0.4978, 0.8375, 0.0146], ["C", 0.4984, 0.3329, 0.0137], ["C", 0.662, 0.6689, 0.0142], ["C", 0.8347, 0.0048, 0.0148], ["C", 0.6645, 0.1687, 0.0128], ["C", 0.8318, 0.501, 0.0118], ["C", 0.9954, 0.833, 0.0147], ["C", 0.9975, 0.3368, 0.0135], ["Si", 0.1661, 0.6659, 0.056], ["Si", 0.3324, 0.9995, 0.0561], ["Si", 0.1662, 0.1665, 0.0565], ["Si", 0.3333, 0.5003, 0.0564], ["Si", 0.4993, 0.8342, 0.0567], ["Si", 0.5001, 0.3332, 0.0561], ["Si", 0.6658, 0.6668, 0.0565], ["Si", 0.8341, 0.0013, 0.0567], ["Si", 0.6663, 0.1673, 0.0556], ["Si", 0.8333, 0.4996, 0.0553], ["Si", 0.9992, 0.8333, 0.0566], ["Si", 0.9992, 0.3343, 0.056], ["C", 0.1667, 0.5, 0.0705], ["C", 0.3333, 0.8333, 0.0705], ["C", 0.1667, 1.0, 0.0705], ["C", 0.3333, 0.3333, 0.0705], ["C", 0.5, 0.6667, 0.0705], ["C", 0.5, 0.1667, 0.0705], ["C", 0.6667, 0.5, 0.0705], ["C", 0.8333, 0.8333, 0.0705], ["C", 0.6667, 1.0, 0.0705], ["C", 0.8333, 0.3333, 0.0705], ["C", 0.0, 0.6667, 0.0705], ["C", 0.0, 0.1667, 0.0705], ["Si", 0.1667, 0.5, 0.1129], ["Si", 0.3333, 0.8333, 0.1129], ["Si", 0.1667, 1.0, 0.1129], ["Si", 0.3333, 0.3333, 0.1129], ["Si", 0.5, 0.6667, 0.1129], ["Si", 0.5, 0.1667, 0.1129], ["Si", 0.6667, 0.5, 0.1129], ["Si", 0.8333, 0.8333, 0.1129], ["Si", 0.6667, 1.0, 0.1129], ["Si", 0.8333, 0.3333, 0.1129], ["Si", 0.0, 0.6667, 0.1129], ["Si", 0.0, 0.1667, 0.1129], ["C", 0.1667, 0.6667, 0.1271], ["C", 0.3333, 0.0, 0.1271], ["C", 0.1667, 0.1667, 0.1271], ["C", 0.3333, 0.5, 0.1271], ["C", 0.5, 0.8333, 0.1271], ["C", 0.5, 0.3333, 0.1271], ["C", 0.6667, 0.6667, 0.1271], ["C", 0.8333, 0.0, 0.1271], ["C", 0.6667, 0.1667, 0.1271], ["C", 0.8333, 0.5, 0.1271], ["C", 0.0, 0.8333, 0.1271], ["C", 0.0, 0.3333, 0.1271], ["Si", 0.1667, 0.6667, 0.1694], ["Si", 0.3333, 0.0, 0.1694], ["Si", 0.1667, 0.1667, 0.1694], ["Si", 0.3333, 0.5, 0.1694], ["Si", 0.5, 0.8333, 0.1694], ["Si", 0.5, 0.3333, 0.1694], ["Si", 0.6667, 0.6667, 0.1694], ["Si", 0.8333, 0.0, 0.1694], ["Si", 0.6667, 0.1667, 0.1694], ["Si", 0.8333, 0.5, 0.1694], ["Si", 0.0, 0.8333, 0.1694], ["Si", 0.0, 0.3333, 0.1694], ["C", 1.0, 0.5, 0.1834], ["C", 0.1667, 0.8333, 0.1834], ["C", 0.0, 0.0, 0.1834], ["C", 0.1667, 0.3333, 0.1834], ["C", 0.3333, 0.6667, 0.1834], ["C", 0.3333, 0.1667, 0.1834], ["C", 0.5, 0.5, 0.1834], ["C", 0.6667, 0.8333, 0.1834], ["C", 0.5, 1.0, 0.1834], ["C", 0.6667, 0.3333, 0.1834], ["C", 0.8333, 0.6667, 0.1834], ["C", 0.8333, 0.1667, 0.1834], ["Si", 1.0, 0.5, 0.2259], ["Si", 0.1667, 0.8333, 0.2259], ["Si", 0.0, 0.0, 0.2259], ["Si", 0.1667, 0.3333, 0.2259], ["Si", 0.3333, 0.6667, 0.2259], ["Si", 0.3333, 0.1667, 0.2259], ["Si", 0.5, 0.5, 0.2259], ["Si", 0.6667, 0.8333, 0.2259], ["Si", 0.5, 1.0, 0.2259], ["Si", 0.6667, 0.3333, 0.2259], ["Si", 0.8333, 0.6667, 0.2259], ["Si", 0.8333, 0.1667, 0.2259], ["C", 0.1667, 0.6667, 0.24], ["C", 0.3333, 0.0, 0.24], ["C", 0.1667, 0.1667, 0.24], ["C", 0.3333, 0.5, 0.24], ["C", 0.5, 0.8333, 0.24], ["C", 0.5, 0.3333, 0.24], ["C", 0.6667, 0.6667, 0.24], ["C", 0.8333, 0.0, 0.24], ["C", 0.6667, 0.1667, 0.24], ["C", 0.8333, 0.5, 0.24], ["C", 0.0, 0.8333, 0.24], ["C", 0.0, 0.3333, 0.24], ["H", 0.1667, 0.6667, 0.264], ["H", 0.3333, 0.0, 0.264], ["H", 0.1667, 0.1667, 0.264], ["H", 0.3333, 0.5, 0.264], ["H", 0.5, 0.8333, 0.264], ["H", 0.5, 0.3333, 0.264], ["H", 0.6667, 0.6667, 0.264], ["H", 0.8333, 0.0, 0.264], ["H", 0.6667, 0.1667, 0.264], ["H", 0.8333, 0.5, 0.264], ["H", 0.0, 0.8333, 0.264], ["H", 0.0, 0.3333, 0.264], ["O", 0.681, 0.8942, 0.8421], ["Lu", 0.7207, 0.679, 0.7381], ["O", 0.8314, 0.2999, 0.7119], ["O", 0.505, 0.0705, 0.8379], ["O", 0.3327, 0.1683, 0.6515], ["O", 0.3617, 0.8588, 0.9012], ["O", 0.0103, 0.0972, 0.7686], ["Lu", 0.4863, 0.6783, 0.6742], ["O", 0.4922, 0.0004, 0.6524], ["O", 0.7142, 0.1198, 0.8912], ["O", 0.493, 0.5082, 0.6517], ["O", 0.7201, 0.0098, 0.7778], ["O", 0.8819, 0.7896, 0.7711], ["O", 0.1571, 0.3322, 0.9646], ["Lu", 0.0227, 0.3909, 0.6843], ["Lu", 0.2688, 0.3929, 0.8722], ["Lu", 0.1324, 0.0087, 0.8723], ["Lu", 0.9362, 0.6452, 0.929], ["Lu", 0.4757, 0.2554, 0.8437], ["O", 0.6894, 0.002, 0.7131], ["O", 0.502, 0.4967, 0.9632], ["O", 0.3279, 0.3947, 0.9159], ["Lu", 0.7732, 0.3407, 0.8739], ["O", 0.0176, 0.021, 0.652], ["O", 0.5392, 0.6943, 0.7192], ["Ca", 0.1739, 0.2067, 0.8049], ["O", 0.8334, 0.1676, 0.9624], ["Lu", 0.8003, 0.893, 0.8022], ["O", 0.2646, 0.2098, 0.8502], ["O", 0.8178, 0.679, 0.9638], ["O", 0.5152, 0.1815, 0.7063], ["O", 0.3189, 0.6694, 0.6509], ["O", 0.8663, 0.3044, 0.7752], ["O", 0.9801, 0.0039, 0.8343], ["Lu", 0.6809, 0.1629, 0.804], ["Lu", 0.6667, 0.1555, 0.6822], ["O", 0.3497, 0.7559, 0.7759], ["O", 0.1791, 0.8586, 0.7153], ["Lu", 0.5261, 0.9185, 0.8704], ["O", 0.9476, 0.5375, 0.8864], ["Ca", 0.624, 0.5064, 0.8012], ["O", 0.1939, 0.4354, 0.8125], ["O", 0.162, 0.8601, 0.8408], ["O", 0.8852, 0.8683, 0.7132], ["Lu", 0.3405, 0.9179, 0.8076], ["Lu", 0.8751, 0.1537, 0.7436], ["O", 0.5888, 0.7064, 0.7812], ["Lu", 0.9961, 0.4284, 0.8108], ["Lu", 0.0689, 0.9671, 0.7425], ["O", 0.0021, 0.5978, 0.7831], ["Lu", 0.2932, 0.9516, 0.9344], ["O", 0.6652, 0.8374, 0.6506], ["O", 0.8122, 0.5812, 0.7117], ["O", 0.79, 0.6987, 0.8293], ["O", 0.3553, 0.7642, 0.8392], ["Lu", 0.1834, 0.1985, 0.679], ["O", 0.815, 0.6564, 0.6508], ["O", 0.1675, 0.3531, 0.6519], ["Ca", 0.6425, 0.4571, 0.6785], ["O", 0.3481, 0.6742, 0.9628], ["Lu", 0.9924, 0.765, 0.8086], ["O", 0.0138, 0.5127, 0.9593], ["O", 0.9987, 0.9988, 0.9632], ["Lu", 0.1723, 0.7107, 0.8755], ["Lu", 0.6706, 0.6937, 0.8676], ["O", 0.8404, 0.1682, 0.6521], ["O", 0.6319, 0.8264, 0.9022], ["O", 0.6509, 0.3329, 0.96], ["O", 0.326, 0.1638, 0.9632], ["O", 0.6755, 0.3172, 0.6499], ["Lu", 0.398, 0.632, 0.8114], ["O", 0.6706, 0.8611, 0.9658], ["O", 0.5766, 0.3243, 0.886], ["O", 0.501, 0.0659, 0.7724], ["O", 0.6396, 0.4369, 0.7548], ["O", 0.9956, 0.5119, 0.6509], ["Lu", 0.8501, 0.4557, 0.7429], ["O", 0.1771, 0.8537, 0.6506], ["Lu", 0.5498, 0.8606, 0.7508], ["Lu", 0.8376, 0.9774, 0.6812], ["O", 0.0737, 0.5496, 0.7192], ["O", 0.1994, 0.5319, 0.8882], ["O", 0.2572, 0.1476, 0.7194], ["O", 0.1743, 0.903, 0.7776], ["O", 0.873, 0.247, 0.8389], ["Lu", 0.2023, 0.5092, 0.9361], ["O", 0.7387, 0.6267, 0.9056], ["O", 0.0068, 0.1863, 0.7031], ["O", 0.4904, 0.0017, 0.9619], ["O", 0.134, 0.8087, 0.9637], ["Lu", 0.3283, 0.0069, 0.6831], ["O", 0.0477, 0.1472, 0.8926], ["O", 0.474, 0.5321, 0.8459], ["O", 0.708, 0.3654, 0.8265], ["Ca", 0.0017, 0.6989, 0.6814], ["Lu", 0.4527, 0.2183, 0.7509], ["Lu", 0.1713, 0.7227, 0.7497], ["O", 0.4129, 0.2758, 0.7961], ["Lu", 0.6682, 0.0187, 0.9364], ["O", 0.2914, 0.1172, 0.908], ["Lu", 0.4874, 0.3246, 0.9298], ["Lu", 0.8679, 0.0813, 0.8649], ["O", 0.0912, 0.8273, 0.9036], ["Lu", 0.6447, 0.6884, 0.9398], ["Lu", 0.1445, 0.1662, 0.9361]]}, "structure_after_r2scan": {"lattice_angstrom": [[9.228, 5.328, 0.0], [-9.228, 5.328, 0.0], [0.0, 0.0, 44.591]], "sites_fractional": [["Si", 0.9976, 0.5014, 0.6146], ["Si", 0.1668, 0.835, 0.6144], ["Si", 0.005, 0.0011, 0.6146], ["Si", 0.1676, 0.338, 0.6148], ["Si", 0.3271, 0.6661, 0.6147], ["Si", 0.336, 0.1663, 0.6145], ["Si", 0.498, 0.4992, 0.6144], ["Si", 0.6661, 0.8326, 0.6131], ["Si", 0.4973, 0.9964, 0.6151], ["Si", 0.6696, 0.3284, 0.6143], ["Si", 0.8293, 0.664, 0.6153], ["Si", 0.8357, 0.1658, 0.6151], ["C", 0.164, 0.6672, 0.6003], ["C", 0.3342, 0.0004, 0.6003], ["C", 0.1695, 0.1699, 0.6011], ["C", 0.3328, 0.5012, 0.6005], ["C", 0.4979, 0.8317, 0.6007], ["C", 0.5022, 0.3334, 0.6014], ["C", 0.6645, 0.6655, 0.6003], ["C", 0.8359, 0.9997, 0.6011], ["C", 0.6668, 0.1615, 0.6007], ["C", 0.8315, 0.4989, 0.6003], ["C", 0.9984, 0.8323, 0.601], ["C", 0.9998, 0.3341, 0.601], ["Si", 0.166, 0.6667, 0.5581], ["Si", 0.3337, 0.0001, 0.5581], ["Si", 0.1672, 0.1673, 0.5583], ["Si", 0.3332, 0.5003, 0.5581], ["Si", 0.4992, 0.8329, 0.5582], ["Si", 0.5005, 0.3335, 0.5584], ["Si", 0.6662, 0.6661, 0.5581], ["Si", 0.8339, 1.0, 0.5582], ["Si", 0.6667, 0.1654, 0.5583], ["Si", 0.833, 0.4999, 0.5582], ["Si", 0.9995, 0.8328, 0.5584], ["Si", 0.9998, 0.3334, 0.5583], ["C", 0.1667, 0.5, 0.5441], ["C", 0.3333, 0.8333, 0.5441], ["C", 0.1667, 1.0, 0.5441], ["C", 0.3333, 0.3333, 0.5441], ["C", 0.5, 0.6667, 0.5441], ["C", 0.5, 0.1667, 0.5441], ["C", 0.6667, 0.5, 0.5441], ["C", 0.8333, 0.8333, 0.5441], ["C", 0.6667, 1.0, 0.5441], ["C", 0.8333, 0.3333, 0.5441], ["C", 0.0, 0.6667, 0.5441], ["C", 0.0, 0.1667, 0.5441], ["Si", 0.1667, 0.5, 0.5016], ["Si", 0.3333, 0.8333, 0.5016], ["Si", 0.1667, 1.0, 0.5016], ["Si", 0.3333, 0.3333, 0.5016], ["Si", 0.5, 0.6667, 0.5016], ["Si", 0.5, 0.1667, 0.5016], ["Si", 0.6667, 0.5, 0.5016], ["Si", 0.8333, 0.8333, 0.5016], ["Si", 0.6667, 1.0, 0.5016], ["Si", 0.8333, 0.3333, 0.5016], ["Si", 0.0, 0.6667, 0.5016], ["Si", 0.0, 0.1667, 0.5016], ["C", 0.1667, 0.6667, 0.4875], ["C", 0.3333, 0.0, 0.4875], ["C", 0.1667, 0.1667, 0.4875], ["C", 0.3333, 0.5, 0.4875], ["C", 0.5, 0.8333, 0.4875], ["C", 0.5, 0.3333, 0.4875], ["C", 0.6667, 0.6667, 0.4875], ["C", 0.8333, 0.0, 0.4875], ["C", 0.6667, 0.1667, 0.4875], ["C", 0.8333, 0.5, 0.4875], ["C", 0.0, 0.8333, 0.4875], ["C", 0.0, 0.3333, 0.4875], ["Si", 0.1667, 0.6667, 0.4452], ["Si", 0.3333, 0.0, 0.4452], ["Si", 0.1667, 0.1667, 0.4452], ["Si", 0.3333, 0.5, 0.4452], ["Si", 0.5, 0.8333, 0.4452], ["Si", 0.5, 0.3333, 0.4452], ["Si", 0.6667, 0.6667, 0.4452], ["Si", 0.8333, 0.0, 0.4452], ["Si", 0.6667, 0.1667, 0.4452], ["Si", 0.8333, 0.5, 0.4452], ["Si", 0.0, 0.8333, 0.4452], ["Si", 0.0, 0.3333, 0.4452], ["C", 1.0, 0.5, 0.4312], ["C", 0.1667, 0.8333, 0.4312], ["C", 0.0, 0.0, 0.4312], ["C", 0.1667, 0.3333, 0.4312], ["C", 0.3333, 0.6667, 0.4312], ["C", 0.3333, 0.1667, 0.4312], ["C", 0.5, 0.5, 0.4312], ["C", 0.6667, 0.8333, 0.4312], ["C", 0.5, 1.0, 0.4312], ["C", 0.6667, 0.3333, 0.4312], ["C", 0.8333, 0.6667, 0.4312], ["C", 0.8333, 0.1667, 0.4312], ["Si", 1.0, 0.5, 0.3887], ["Si", 0.1667, 0.8333, 0.3887], ["Si", 0.0, 0.0, 0.3887], ["Si", 0.1667, 0.3333, 0.3887], ["Si", 0.3333, 0.6667, 0.3887], ["Si", 0.3333, 0.1667, 0.3887], ["Si", 0.5, 0.5, 0.3887], ["Si", 0.6667, 0.8333, 0.3887], ["Si", 0.5, 1.0, 0.3887], ["Si", 0.6667, 0.3333, 0.3887], ["Si", 0.8333, 0.6667, 0.3887], ["Si", 0.8333, 0.1667, 0.3887], ["C", 0.1667, 0.6667, 0.3746], ["C", 0.3333, 0.0, 0.3746], ["C", 0.1667, 0.1667, 0.3746], ["C", 0.3333, 0.5, 0.3746], ["C", 0.5, 0.8333, 0.3746], ["C", 0.5, 0.3333, 0.3746], ["C", 0.6667, 0.6667, 0.3746], ["C", 0.8333, 0.0, 0.3746], ["C", 0.6667, 0.1667, 0.3746], ["C", 0.8333, 0.5, 0.3746], ["C", 0.0, 0.8333, 0.3746], ["C", 0.0, 0.3333, 0.3746], ["H", 0.1667, 0.6667, 0.3506], ["H", 0.3333, 0.0, 0.3506], ["H", 0.1667, 0.1667, 0.3506], ["H", 0.3333, 0.5, 0.3506], ["H", 0.5, 0.8333, 0.3506], ["H", 0.5, 0.3333, 0.3506], ["H", 0.6667, 0.6667, 0.3506], ["H", 0.8333, 0.0, 0.3506], ["H", 0.6667, 0.1667, 0.3506], ["H", 0.8333, 0.5, 0.3506], ["H", 0.0, 0.8333, 0.3506], ["H", 0.0, 0.3333, 0.3506], ["Si", 0.0038, 0.5011, 0.9974], ["Si", 0.1588, 0.8263, 0.0004], ["Si", 0.9984, 0.998, 0.9998], ["Si", 0.165, 0.3315, 0.0014], ["Si", 0.337, 0.6688, 0.9998], ["Si", 0.3335, 0.1656, 0.0004], ["Si", 0.4984, 0.4964, 0.0002], ["Si", 0.6683, 0.8395, 0.0025], ["Si", 0.4993, 0.001, 0.9998], ["Si", 0.667, 0.3339, 0.9973], ["Si", 0.8324, 0.669, 0.0007], ["Si", 0.835, 0.168, 0.9993], ["C", 0.1676, 0.6648, 0.0138], ["C", 0.3303, 0.9968, 0.0132], ["C", 0.1668, 0.1656, 0.0142], ["C", 0.3334, 0.4995, 0.0139], ["C", 0.4998, 0.8358, 0.0146], ["C", 0.5009, 0.332, 0.0138], ["C", 0.6643, 0.6672, 0.0141], ["C", 0.8358, 0.003, 0.0149], ["C", 0.6667, 0.1679, 0.013], ["C", 0.8351, 0.5006, 0.0121], ["C", 0.9979, 0.8327, 0.0148], ["C", 0.9997, 0.3348, 0.0136], ["Si", 0.1665, 0.6657, 0.0561], ["Si", 0.3328, 0.9992, 0.0561], ["Si", 0.1666, 0.1663, 0.0565], ["Si", 0.3334, 0.4999, 0.0564], ["Si", 0.4995, 0.8339, 0.0567], ["Si", 0.5003, 0.3329, 0.0562], ["Si", 0.6661, 0.6665, 0.0565], ["Si", 0.8342, 0.0009, 0.0567], ["Si", 0.6666, 0.1671, 0.0558], ["Si", 0.834, 0.4997, 0.0555], ["Si", 0.9995, 0.8332, 0.0567], ["Si", 0.9996, 0.3339, 0.0561], ["C", 0.1667, 0.5, 0.0705], ["C", 0.3333, 0.8333, 0.0705], ["C", 0.1667, 1.0, 0.0705], ["C", 0.3333, 0.3333, 0.0705], ["C", 0.5, 0.6667, 0.0705], ["C", 0.5, 0.1667, 0.0705], ["C", 0.6667, 0.5, 0.0705], ["C", 0.8333, 0.8333, 0.0705], ["C", 0.6667, 1.0, 0.0705], ["C", 0.8333, 0.3333, 0.0705], ["C", 0.0, 0.6667, 0.0705], ["C", 0.0, 0.1667, 0.0705], ["Si", 0.1667, 0.5, 0.1129], ["Si", 0.3333, 0.8333, 0.1129], ["Si", 0.1667, 1.0, 0.1129], ["Si", 0.3333, 0.3333, 0.1129], ["Si", 0.5, 0.6667, 0.1129], ["Si", 0.5, 0.1667, 0.1129], ["Si", 0.6667, 0.5, 0.1129], ["Si", 0.8333, 0.8333, 0.1129], ["Si", 0.6667, 1.0, 0.1129], ["Si", 0.8333, 0.3333, 0.1129], ["Si", 0.0, 0.6667, 0.1129], ["Si", 0.0, 0.1667, 0.1129], ["C", 0.1667, 0.6667, 0.1271], ["C", 0.3333, 0.0, 0.1271], ["C", 0.1667, 0.1667, 0.1271], ["C", 0.3333, 0.5, 0.1271], ["C", 0.5, 0.8333, 0.1271], ["C", 0.5, 0.3333, 0.1271], ["C", 0.6667, 0.6667, 0.1271], ["C", 0.8333, 0.0, 0.1271], ["C", 0.6667, 0.1667, 0.1271], ["C", 0.8333, 0.5, 0.1271], ["C", 0.0, 0.8333, 0.1271], ["C", 0.0, 0.3333, 0.1271], ["Si", 0.1667, 0.6667, 0.1694], ["Si", 0.3333, 0.0, 0.1694], ["Si", 0.1667, 0.1667, 0.1694], ["Si", 0.3333, 0.5, 0.1694], ["Si", 0.5, 0.8333, 0.1694], ["Si", 0.5, 0.3333, 0.1694], ["Si", 0.6667, 0.6667, 0.1694], ["Si", 0.8333, 0.0, 0.1694], ["Si", 0.6667, 0.1667, 0.1694], ["Si", 0.8333, 0.5, 0.1694], ["Si", 0.0, 0.8333, 0.1694], ["Si", 0.0, 0.3333, 0.1694], ["C", 1.0, 0.5, 0.1834], ["C", 0.1667, 0.8333, 0.1834], ["C", 0.0, 0.0, 0.1834], ["C", 0.1667, 0.3333, 0.1834], ["C", 0.3333, 0.6667, 0.1834], ["C", 0.3333, 0.1667, 0.1834], ["C", 0.5, 0.5, 0.1834], ["C", 0.6667, 0.8333, 0.1834], ["C", 0.5, 1.0, 0.1834], ["C", 0.6667, 0.3333, 0.1834], ["C", 0.8333, 0.6667, 0.1834], ["C", 0.8333, 0.1667, 0.1834], ["Si", 1.0, 0.5, 0.2259], ["Si", 0.1667, 0.8333, 0.2259], ["Si", 0.0, 0.0, 0.2259], ["Si", 0.1667, 0.3333, 0.2259], ["Si", 0.3333, 0.6667, 0.2259], ["Si", 0.3333, 0.1667, 0.2259], ["Si", 0.5, 0.5, 0.2259], ["Si", 0.6667, 0.8333, 0.2259], ["Si", 0.5, 1.0, 0.2259], ["Si", 0.6667, 0.3333, 0.2259], ["Si", 0.8333, 0.6667, 0.2259], ["Si", 0.8333, 0.1667, 0.2259], ["C", 0.1667, 0.6667, 0.24], ["C", 0.3333, 0.0, 0.24], ["C", 0.1667, 0.1667, 0.24], ["C", 0.3333, 0.5, 0.24], ["C", 0.5, 0.8333, 0.24], ["C", 0.5, 0.3333, 0.24], ["C", 0.6667, 0.6667, 0.24], ["C", 0.8333, 0.0, 0.24], ["C", 0.6667, 0.1667, 0.24], ["C", 0.8333, 0.5, 0.24], ["C", 0.0, 0.8333, 0.24], ["C", 0.0, 0.3333, 0.24], ["H", 0.1667, 0.6667, 0.264], ["H", 0.3333, 0.0, 0.264], ["H", 0.1667, 0.1667, 0.264], ["H", 0.3333, 0.5, 0.264], ["H", 0.5, 0.8333, 0.264], ["H", 0.5, 0.3333, 0.264], ["H", 0.6667, 0.6667, 0.264], ["H", 0.8333, 0.0, 0.264], ["H", 0.6667, 0.1667, 0.264], ["H", 0.8333, 0.5, 0.264], ["H", 0.0, 0.8333, 0.264], ["H", 0.0, 0.3333, 0.264], ["O", 0.6799, 0.8668, 0.8415], ["Lu", 0.7203, 0.658, 0.7387], ["O", 0.8298, 0.2811, 0.7125], ["O", 0.5096, 0.0464, 0.838], ["O", 0.3363, 0.1634, 0.6518], ["O", 0.3648, 0.8339, 0.9022], ["O", 0.01, 0.0751, 0.7694], ["Lu", 0.4873, 0.6724, 0.6738], ["O", 0.4901, 0.9913, 0.6525], ["O", 0.7157, 0.1011, 0.8907], ["O", 0.4933, 0.5021, 0.6519], ["O", 0.7207, 0.9858, 0.7776], ["O", 0.8855, 0.7655, 0.7715], ["O", 0.1615, 0.3271, 0.9644], ["Lu", 0.0181, 0.3747, 0.6835], ["Lu", 0.2719, 0.3744, 0.8718], ["Lu", 0.1337, 0.9891, 0.8736], ["Lu", 0.9361, 0.626, 0.9303], ["Lu", 0.4782, 0.2291, 0.845], ["O", 0.6835, 0.9818, 0.7122], ["O", 0.5036, 0.4927, 0.9632], ["O", 0.3351, 0.3843, 0.9154], ["Lu", 0.7807, 0.322, 0.8734], ["O", 0.0201, 0.0146, 0.652], ["O", 0.5371, 0.6682, 0.719], ["Ca", 0.1783, 0.181, 0.8053], ["O", 0.8342, 0.1656, 0.9628], ["Lu", 0.8043, 0.8725, 0.8021], ["O", 0.2682, 0.1882, 0.8507], ["O", 0.8249, 0.6771, 0.9639], ["O", 0.5135, 0.1613, 0.707], ["O", 0.3192, 0.6648, 0.6513], ["O", 0.8727, 0.2834, 0.7751], ["O", 0.9818, 0.9776, 0.8349], ["Lu", 0.6849, 0.1424, 0.804], ["Lu", 0.6652, 0.1428, 0.6816], ["O", 0.3531, 0.7347, 0.7756], ["O", 0.1804, 0.8414, 0.7154], ["Lu", 0.5293, 0.8952, 0.8709], ["O", 0.9507, 0.5198, 0.8869], ["Ca", 0.6271, 0.4818, 0.8018], ["O", 0.2032, 0.4115, 0.8132], ["O", 0.1695, 0.8436, 0.8413], ["O", 0.8769, 0.8575, 0.7154], ["Lu", 0.3446, 0.8968, 0.8076], ["Lu", 0.8749, 0.1307, 0.7431], ["O", 0.5936, 0.6834, 0.7811], ["Lu", 0.0059, 0.4037, 0.8105], ["Lu", 0.0686, 0.9475, 0.7424], ["O", 0.0101, 0.5782, 0.7847], ["Lu", 0.2996, 0.9372, 0.9347], ["O", 0.6648, 0.8329, 0.6505], ["O", 0.8189, 0.5674, 0.7123], ["O", 0.7945, 0.6746, 0.8298], ["O", 0.356, 0.7397, 0.8392], ["Lu", 0.1868, 0.1928, 0.6784], ["O", 0.8171, 0.6556, 0.6516], ["O", 0.1692, 0.3478, 0.6522], ["Ca", 0.6457, 0.4544, 0.6781], ["O", 0.3472, 0.6706, 0.9631], ["Lu", 0.9973, 0.7459, 0.8095], ["O", 0.0197, 0.5077, 0.9597], ["O", 0.0008, 0.9983, 0.9635], ["Lu", 0.1751, 0.6931, 0.8759], ["Lu", 0.6753, 0.6692, 0.868], ["O", 0.8434, 0.1625, 0.6525], ["O", 0.6526, 0.8182, 0.901], ["O", 0.6604, 0.3362, 0.9606], ["O", 0.3338, 0.1614, 0.9631], ["O", 0.6749, 0.3106, 0.6506], ["Lu", 0.4047, 0.6108, 0.8116], ["O", 0.6712, 0.8543, 0.9657], ["O", 0.5835, 0.3007, 0.8865], ["O", 0.5047, 0.0464, 0.7728], ["O", 0.6417, 0.4148, 0.7551], ["O", 0.9943, 0.5033, 0.6512], ["Lu", 0.8536, 0.4373, 0.7432], ["O", 0.1732, 0.8466, 0.6507], ["Lu", 0.5521, 0.837, 0.7502], ["Lu", 0.8392, 0.964, 0.6806], ["O", 0.0759, 0.5297, 0.7199], ["O", 0.1997, 0.5121, 0.8874], ["O", 0.255, 0.1299, 0.719], ["O", 0.178, 0.8881, 0.778], ["O", 0.8786, 0.2233, 0.8387], ["Lu", 0.2103, 0.5023, 0.9362], ["O", 0.7281, 0.593, 0.9072], ["O", 0.0077, 0.1724, 0.7031], ["O", 0.4969, 0.9992, 0.962], ["O", 0.1366, 0.8067, 0.9641], ["Lu", 0.3252, 0.9968, 0.6828], ["O", 0.0487, 0.1263, 0.8931], ["O", 0.4793, 0.512, 0.8463], ["O", 0.7103, 0.3423, 0.8268], ["Ca", 0.0041, 0.6851, 0.6808], ["Lu", 0.4532, 0.1965, 0.7511], ["Lu", 0.1736, 0.7043, 0.7499], ["O", 0.4172, 0.2515, 0.7969], ["Lu", 0.675, 0.0137, 0.9372], ["O", 0.297, 0.1011, 0.908], ["Lu", 0.4996, 0.3221, 0.9299], ["Lu", 0.8669, 0.0541, 0.8657], ["O", 0.093, 0.8069, 0.9039], ["Lu", 0.652, 0.6817, 0.9404], ["Lu", 0.154, 0.1591, 0.9367]]}, "definitions": "The barrier for holes is the channel's valence edge less the insulator's, and that for electrons is the insulator's conduction edge less the channel's. By our own rule, the glass's valence edge passes over one filled level for every 20 anions, which in oxides usually puts it 0.2 to 0.7 eV under the highest, and with nitrogen can put it further. Its conduction edge passes over up to as many empty levels that are spread over fewer than ten atoms.", "run_times": ["r²SCAN and HSE06 on the channel's crystal (8 atoms): 8 s on 16 vCPUs (Intel Xeon).", "melt, quench and vibrations of the glass with PET-MAD, 6 runs (98 atoms): 849 to 3,425 s each on 4 vCPUs (AMD EPYC, Intel Xeon).", "r²SCAN relaxation of the glass in the DFT code, 6 runs (98 atoms): 200 to 2,115 s each on 16 vCPUs (AMD EPYC, Intel Xeon).", "levels of the glass in the DFT code, once with HSE06 and twice with dielectric-dependent PBE0, 6 runs (98 atoms): 679 to 1,018 s each on 16 vCPUs (AMD EPYC, Intel Xeon).", "melt and quench of the insulator on the channel with PET-MAD, 10 runs (273 atoms): 646 to 12,651 s each on 16 vCPUs (AMD EPYC, Intel Xeon).", "r²SCAN relaxation of the stack in the DFT code, 10 runs (369 atoms): 258 to 908 s each on 16 vCPUs (AMD EPYC, Intel Xeon)."]}